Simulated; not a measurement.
{"formula": "Y5Sn3", "space_group": "P6_3/mcm", "property": "relaxed structure and ground state", "method": {"name": "LDA", "program": "dft", "in_general": "The crystal is relaxed with density functional theory in a plane-wave PAW code, using LDA, the local density approximation, with spin. DFT starts from a learned potential's guess (PET-MAD or PET-OMat) where that lies near the starting structure, and from the starting structure too where the guess goes far. A few collinear magnetic orders are tried wherever a moment survives, and the relaxation keeps the starting symmetry unless such an order lowers it. All this is at 0 K, for perfectly ordered crystals, without zero-point energy, spin–orbit coupling, a Hubbard U or long-range dispersion forces.", "caveats": ["Its PAW files were made for PBE, and in tests two programs' LDA formation energies typically differed by 0.01 eV per atom, and by 0.02 in oxides."]}, "values": {"volume_Å3_per_atom": 26.75, "density_g_per_cm3": 6.21, "formation_energy_eV_per_atom": -0.84, "band_gap_eV": 0.0, "magnetic_order": "none"}, "structure": {"cell": {"a": 8.78, "c": 6.411}, "sites": [["Y", "4d", "1/3", "2/3", 0], ["Y", "6g", 0.2391, 0, 0.25], ["Sn", "6g", 0.6049, 0, 0.25]], "relaxed_in": "LDA", "starting_structure": "a measured one from the Crystallography Open Database", "before_relaxation": {"space_group": "P6_3/mcm", "cell": {"a": 8.902, "c": 6.536}, "sites": [["Y", "4d", "1/3", "2/3", 0], ["Y", "6g", 0.25, 0, 0.25], ["Sn", "6g", 0.61, 0, 0.25]]}}, "measured": ["Measured at an unlisted temperature: a = 8.902 Å and c = 6.536 Å (Acta Chemica Scandinavica 18, 2394, 1964; COD 1527516). The relaxed volume is 4.6% smaller. In the measured cell, the relaxed fractional coordinates put every atom within 0.10 Å of its measured place."], "notes_on_the_results": {"notes": ["Relaxed Y₅Sn₃: space group P6_3/mcm, 16 atoms in the primitive cell, 26.75 Å³ per atom, 6.21 g/cm³", "Neighbours: Y1 has 6 Sn at 3.14 Å and 8 Y (2 at 3.21 and 6 at 3.77 Å). Y2 has 5 Sn (2 at 3.03, 1 at 3.21 and 2 at 3.49 Å) and 10 Y (2 at 3.64, 4 at 3.77 and 4 at 3.83 Å). Sn has 9 Y at 3.03 to 3.49 Å. The shortest Sn–Sn distance is 3.70 Å.", "Formation energy: −0.840 eV per atom, from hcp Y (space group P6_3/mmc) and white Sn (space group I4_1/amd; LDA puts this form 18 meV per atom lower than grey Sn).", "Magnetism: no moments. No lower state came from starting with parallel spins.", "Band gap (LDA): none, so it is a metal. The density of states at the Fermi level, averaged over about 0.1 eV, is 0.56 per eV per atom."]}, "run_times": {"this_calculation": ["LDA single point, 5 runs (16 atoms): from 8 s (96 k-points, light settings) to 17 s (288 k-points) on 4 vCPUs (AMD EPYC), summing to 62 s.", "LDA relaxation (16 atoms, 150 k-points, 5 steps): 8 s on 16 vCPUs (AMD EPYC).", "LDA single point with band energies (16 atoms, 150 k-points, bands at 68 k-points): 10 s on 16 vCPUs (AMD EPYC).", "Together these used 8.9 vCPU-minutes."]}}